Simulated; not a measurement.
{"step": "Al(C2H5)3* → Al(C2H5)2* + C2H5*", "face": "θ-CuAl₂(001)", "about": "Part of a network of reactions for the thermal atomic layer deposition of CuAl2 on itself. The slab was cut from the crystal at rev-vdW-DF2's lattice (a = 6.044, c = 4.870 Å), and is 7.1 Å thick, with its lowest 55% of atoms held and Al outermost. In rev-vdW-DF2 it had the lowest surface energy of 29 endings of 9 low-index faces that aren't polar, each in its smallest cell, at chemical potentials midway between those of the film's equilibria with its two neighbouring solids. In rev-vdW-DF2's tests of this slab with Cl, CO and an adatom, a finer k-mesh than the energies' moved an energy of adsorption by up to 0.07 eV (5.8%), a wider cell (where the site was the same) by 0.02 eV (1.8%), and more held layers by 0.10 eV (8.0%), where the percentages are of those energies' mean size. The film is taken to be this form of the crystal, though it may grow in another, or be amorphous.", "method": "Plane-wave PAW DFT in our DFT code. rev-vdW-DF2 made the structures and vibrations, from starts that learned potentials proposed, and r²SCAN+rVV10, optB88-vdW and RPBE are single points on those structures. optB88-vdW is close kin to rev-vdW-DF2, so their agreement shows little, and RPBE has no dispersion, so it binds large fragments too weakly. A star marks what is adsorbed. Each fragment is alone in its cell on a clean face, where a film that grows is crowded and rough. Energies are electronic, with no zero-point energy unless they say so. The slab is Al64Cu24, with its lowest 48 atoms held, in a cell of 1.46 nm² by 25 Å, with a dipole correction. Its k-mesh is 3×3 for structures and 3×3 for energies, which are extrapolated from a Gaussian smearing of 0.2 eV. Each energy had a search for lower electronic states. rev-vdW-DF2's also tested for a magnet, and the other methods have spin only where it found one. Wavenumbers are with the slab held still, so by the reduced mass the stretch of a bond to one of its atoms is too low, by up to about half where that atom is much the lighter. Reactants and products are each at their lowest found, and apart, from runs that aren't among those timed here. For a metal complex that any cycle doses, a whole silane, H2, O2, O3 and N2O, that is only among the forms in which it lands from the gas. Free molecules and solids were relaxed in rev-vdW-DF2 too, in cells and meshes of their own, and each method has one cutoff for them and the slab. Atoms count as bonded within 1.22 times the sum of their covalent radii plus 0.1 Å, and hollows of different stacking aren't told apart.", "search": "The learned potential PET-MAD began 18 scans and 40 guesses with the bonds half made, and refined the lowest, which it also tried at 24 other places. Another learned potential climbed from 32 copies of the lowest tops. DFT tried 3 of the lowest paths, and a lower one may exist. Moves between sites and conformers are taken to be faster than the step. One calculator jumped between all these structures, which is the likely cause of any warning on its trajectory's energy.", "known_errors": ["Against 15 barriers of small molecules on Ru, Rh, Ir and NiAl, derived from measurements (three are those of functionals that match molecular beams, one of them RPBE), the mean absolute error was 0.41 eV (46% of the mean size) in rev-vdW-DF2, 0.50 (55%) in r²SCAN+rVV10, 0.35 (39%) in optB88-vdW and 0.16 (18%) in RPBE. On average rev-vdW-DF2 put the 7 from the gas 0.56 eV (77%) too low, the 5 splittings on the surface 0.29 eV (31%) too low and the 3 recombinations 0.28 eV (22%) too high. In rev-vdW-DF2, 29 differences between them of over 0.2 eV (0.87 on average) were 58% off, and 86% had the right sign. So rev-vdW-DF2 missed our pass mark (0.2 eV and 25%, with differences under 50% off and 85% right in sign). RPBE met it. Trends between faces are barely tested. No measured case had a halogen, a precursor or a large ligand, or was on Mo or a silicide.", "In all 26 whole reactions that were checked against tabulated enthalpies (of metal halides, carbonyls and RuO₄), all four methods put the way from the gaseous precursor to the film too far uphill, by a mean 1.6 to 1.9 eV a molecule (47% to 57% of the mean size). Their spread doesn't show this error, and how it's shared among the steps is unknown.", "A random 162 steps were searched again on PET-MAD alone, about three times as hard and from another seed. In rev-vdW-DF2 its top was over 0.1 eV lower (about 14% of a typical barrier) in 24, and that much higher in 11. Only 10 of the lower ones were converged saddles that lead to the products, and those were at most 0.5 eV lower.", "As a test of the program alone, VASP made r²SCAN+rVV10 single points on the same structures for 1099 steps of smaller fragments without spin. Its barriers differed from our DFT code's by a mean 0.004 eV (0.6% of their mean size), and by at most 0.03."], "outcome": "The top is a saddle that was converged on DFT's forces, with a negative curvature along its mode. DFT relaxations from its two sides gave the structures before and after it. Those could stop at 0.05 eV/Å, so either may be a shelf and no true minimum.", "top_above_the_reactants_eV": {"rev-vdW-DF2": 0.15, "r²SCAN+rVV10": 0.05, "optB88-vdW": 0.23, "RPBE": 0.27, "range": "0.22 eV, 126% of their mean size (0.18 eV without RPBE)"}, "top_above_the_free_molecule_eV": {"rev-vdW-DF2": -1.08, "r²SCAN+rVV10": -1.29, "optB88-vdW": -1.07, "RPBE": 0.25, "range": "1.54 eV, 167% of their mean size (0.22 eV without RPBE)", "signs": "differ, but only by RPBE's"}, "reaction_energy_eV": {"rev-vdW-DF2": -0.16, "r²SCAN+rVV10": -0.18, "optB88-vdW": -0.1, "RPBE": -0.29, "range": "0.19 eV, 104% of their mean size (0.08 eV without RPBE)", "signs": "agree"}, "rates": {"about": "By transition-state theory, at kT/h over the highest in free energy of the top and the two sides, with no tunnelling, diffusion or count of equivalent paths. Where two fragments meet, a constant is per site, and is to be multiplied by both coverages. The adsorbate's atoms vibrate harmonically on a rigid slab, with imaginary modes and those under 50 cm⁻¹ raised to that, which understates the entropy of what is loosely bound.", "°C": [200, 300, 400], "forward": {"rev-vdW-DF2_zero_point_change_to_the_top_eV": 0.01, "rev-vdW-DF2_prefactor_over_the_top_at_300_°C_per_s": "4.1e+11", "log10_rate_constant_per_s": {"rev-vdW-DF2": [9.9, 10.2, 10.4], "r²SCAN+rVV10": [10.9, 11.1, 11.1], "optB88-vdW": [9.1, 9.5, 9.8], "RPBE": [8.6, 9.1, 9.5], "range": [2.3, 2.0, 1.6], "range_without_RPBE": [1.8, 1.6, 1.3]}}, "backward": {"rev-vdW-DF2_zero_point_change_to_the_top_eV": 0.01, "rev-vdW-DF2_prefactor_over_the_top_at_300_°C_per_s": "3.2e+11", "log10_rate_constant_per_s": {"rev-vdW-DF2": [8.2, 8.7, 9.1], "r²SCAN+rVV10": [9.0, 9.4, 9.7], "optB88-vdW": [7.9, 8.5, 9.0], "RPBE": [5.5, 6.6, 7.3], "range": [3.5, 2.8, 2.4], "range_without_RPBE": [1.1, 0.9, 0.7]}}, "from_the_gas": {"about": "Of an ideal gas that is trapped at every collision, and then either leaves or takes this step, on 15 sites a nm².", "collisions_per_site_and_s_at_10_Pa": [7600.0, 6900.0, 6300.0], "log10_chance_per_collision": {"rev-vdW-DF2": [0.0, 0.0, 0.0], "r²SCAN+rVV10": [0.0, 0.0, 0.0], "optB88-vdW": [0.0, 0.0, 0.0], "RPBE": [-9.8, -9.2, -8.7], "range": [9.8, 9.2, 8.7], "range_without_RPBE": [0.0, 0.0, 0.0]}}}, "in_rev-vdW-DF2": {"apart": {"Al(C2H5)3*": "Al to 2 Al; C to 1 Al", "Al(C2H5)2*": "Al to 4 Al and 1 Cu; C to 1 Al", "C2H5*": "C to 1 Al"}, "along_the_path": {"before": {"eV_against_the_top_on_the_structures_mesh": -0.01, "parting_Al1–C16_Å": 2.31, "bonded": "Al to 4 Al and 1 Cu; C to 1 Al (×2)"}, "top": {"eV_against_the_top_on_the_structures_mesh": 0.0, "parting_Al1–C16_Å": 2.55, "bonded": "Al to 4 Al and 1 Cu; C to 1 Al (×2)"}, "after": {"eV_against_the_top_on_the_structures_mesh": -0.05, "parting_Al1–C16_Å": 3.31, "bonded": "Al to 4 Al and 1 Cu; C to 1 Al (×2)"}}, "at_the_top": {"bonds_to_the_slab_Å": {"Al1–Cu(s)": [2.51], "Al1–Al(s)": [2.68, 2.74, 2.97, 3.1], "C2–Al(s)": [2.33], "C16–Al(s)": [2.12]}, "own_bonds_Å": {"Al1–C2": 2.14, "C2–C5": 1.54, "Al1–C9": 2.0, "C9–C12": 1.53, "Al1–C16": 2.55, "C16–C19": 1.53}, "bader_charge_e": -0.48, "bader_charges_e": {"Al1": 1.86, "C2": -0.82, "C5": 0.03, "C9": -0.64, "C12": 0.02, "C16": -0.72, "C19": 0.02}, "work_function_eV": {"clean": 4.06, "with_it": 3.71}, "d_band_centre_of_the_bonded_atoms_when_clean_eV": -3.8, "largest_move_of_a_slab_atom_Å": 0.42, "wavenumbers_cm-1": "29 57 65 75 90 105 119 127 145 160 165 176 203 226 232 258 280 293 377 402 494 524 561 607 874 879 898 935 937 938 968 978 992 1155 1162 1165 1194 1205 1215 1352 1356 1358 1371 1384 1394 1423 1431 1433 1437 1440 1448 2855 2886 2897 2899 2903 2906 2923 2925 2938 2953 2955 2972 2974 2977 3013", "structure_Å": "Al1 0.00 0.00 1.70; C2 1.09 -1.66 2.49; H3 2.01 -2.18 2.15; H4 1.53 -0.91 3.17; C5 0.24 -2.65 3.30; H6 0.80 -3.05 4.16; H7 -0.08 -3.50 2.68; H8 -0.68 -2.18 3.69; C9 -1.25 0.43 3.20; H10 -0.69 0.19 4.13; H11 -2.08 -0.30 3.17; C12 -1.83 1.85 3.29; H13 -1.04 2.62 3.31; H14 -2.48 2.08 2.43; H15 -2.44 1.98 4.20; C16 1.84 1.62 2.41; H17 1.72 2.71 2.33; H18 1.03 1.35 3.11; C19 3.17 1.28 3.10; H20 3.39 0.20 3.10; H21 4.02 1.76 2.58; H22 3.20 1.63 4.14; Cu(s) -0.05 0.11 -0.81; Al(s) -2.26 -0.92 -0.01; Al(s) -0.98 2.34 -0.07; Al(s) 0.96 -2.00 0.19; Al(s) 2.03 1.24 0.34"}}, "doubts": ["Some of these results are doubtful; see the notes after them."], "notes_on_the_results": {"doubts": ["On a rigid slab the saddle has no imaginary mode, so its lowest one is left out of the rates."]}, "run_times": ["a search for a fragment's poses with the learned potential PET-MAD (110 atoms): 2,764 s on 16 vCPUs (AMD EPYC).", "a search for a step's saddles with the learned potential PET-MAD (110 atoms): 1,530 s on 16 vCPUs (AMD EPYC).", "rev-vdW-DF2 search for a saddle and its ends in our DFT code, with the learned potential PET-MAD choosing the steps, 2 runs (110 atoms): 884 to 1,920 s each on 16 vCPUs (AMD EPYC).", "rev-vdW-DF2 relaxation of a slab in our DFT code (88 atoms): 45 s on 16 vCPUs (AMD EPYC).", "rev-vdW-DF2 single point on a slab in our DFT code, with a search for lower electronic states, 3 runs (88 to 110 atoms): 29 to 502 s each on 16 vCPUs (AMD EPYC).", "r²SCAN+rVV10 single point on a slab in our DFT code, with a search for lower electronic states, 2 runs (88 to 110 atoms): 112 to 202 s each on 16 vCPUs (AMD EPYC).", "optB88-vdW single point on a slab in our DFT code, with a search for lower electronic states, 2 runs (88 to 110 atoms): 32 to 68 s each on 16 vCPUs (AMD EPYC).", "RPBE single point on a slab in our DFT code, with a search for lower electronic states, 2 runs (88 to 110 atoms): 34 to 54 s each on 16 vCPUs (AMD EPYC).", "searches for saddles and their ends with a learned potential, and not DFT (110 atoms): 26 s on one shared H100.", "rev-vdW-DF2 force constants of an adsorbate by finite differences in our DFT code, 4 runs (110 atoms): 1,355 to 1,712 s each on 16 vCPUs (AMD EPYC, Intel Xeon)."]}